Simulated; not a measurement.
{"material": "ZnO with Li on 8.33% of the cation sites and B on 8.33% of the cation sites, stress-free", "series": ["ZnO with n Li on cation sites and n B on cation sites, in a cell of 48 formula units, stress-free: the number n changes", "ZnO with 4 Li on cation sites and 4 X on cation sites, in a cell of 48 formula units, stress-free: the element X changes"], "method": "Plane-wave PAW DFT in our DFT code, with static nuclei, in a neutral periodic cell of 48 formula units, Zn40Li4B4O48. Structures were searched with the learned potential PET-MAD, which also proposed the steps, and relaxed on r²SCAN+rVV10's forces at the k-point (¼, ¼, ¼). Values in r²SCAN, PBEsol and LDA are each relaxed again in that functional, on its own lattice, and HSE06's are single points on the r²SCAN+rVV10 structures. Energies, gaps and charges are taken on four k-points that include Γ, after a search for lower electronic states, which also tries spin in the main method, and in the others if the gap is narrow. A gap is between the last filled and the first empty level there, a defect's included. The smooth cutoff is centred at 570 eV, or 510 eV in HSE06. The cell's size and c/a are free, and it keeps its hexagonal or cubic shape. The cations are in one fixed quasi-random arrangement. Coordinations are Hoppe's effective ones, with their weighted bond lengths. The layered structure is the wurtzite's own cell, relaxed with each column's mean buckling held at zero, so it needn't be a minimum. Rock salt and zinc blende have a quasi-random arrangement of their own. Two cells' levels are lined up by the mean electrostatic potential at their O atoms. There is no vibrational, surface or interface energy.", "known_errors": ["The checks against measurements give mean differences, for r²SCAN+rVV10 unless another method is named. Our marks were set beforehand. A value's is in brackets, and changes between compositions or stresses have to be within 50% of their size, with 80% going the right way.", "The lattice constant a, against AlScN and GaScN films: 0.8% off on 13 values (mark 1%); the changes are 31% off; 9 of 9 go the right way. This met our marks.", "The ratio c/a, against AlScN, AlBN, GaScN and ZnMgO films: 0.9% off on 20 values (mark 1.5%); the changes are 33% off; 12 of 12 go the right way. This met our marks.", "The HSE06 gap, against AlScN, AlBN, AlYN and ZnMgO films: 12% off on 13 values (mark 10%); the changes are 39% off; 7 of 8 go the right way. This missed our marks.", "The dopant's share past which rock salt is lower than wurtzite, against where it first appears in films: 33% off on 4 values (mark 25%). This missed our marks. It's 49% against 35 to 40% in AlScN, 37% against 58% in ZnMgO, and 19% against 30% in AlCrN.", "Other dopants weren't checked, nor the effects of vacancies or strain.", "VASP's r²SCAN+rVV10 differs by 1% on 7 energies (of 339 meV per formula unit on average).", "In undoped crystals, on 33 energies (of 350 meV per formula unit on average), the differences from the RPA are 3% for r²SCAN+rVV10, 5% for r²SCAN, 9% for PBEsol, 6% for LDA and 4% for HSE06.", "A doped cell's stress-free phases are searched twice, the second time harder. So a lower form may remain.", "Another quasi-random arrangement of the dopants changed 36 energies between phases by 5% on average, and 27 meV per formula unit at most."], "energy_over_the_wurtzite_phase_meV_per_formula_unit": {"layered hexagonal (held flat)": {"r²SCAN+rVV10": 157.7, "r²SCAN": 165.0, "PBEsol": 166.7, "LDA": 151.1, "HSE06": 178.1, "methods_agree_on_the_sign": "yes"}, "rock salt": {"r²SCAN+rVV10": 137.4, "r²SCAN": 176.4, "PBEsol": 191.7, "LDA": 187.2, "HSE06": 221.1, "methods_agree_on_the_sign": "yes"}, "zinc blende": {"r²SCAN+rVV10": -17.0, "r²SCAN": -12.7, "PBEsol": -18.1, "LDA": -25.2, "HSE06": -6.0, "methods_agree_on_the_sign": "yes"}}, "lowest_of_these": {"r²SCAN+rVV10": "zinc blende", "r²SCAN": "zinc blende", "PBEsol": "zinc blende", "LDA": "zinc blende", "HSE06": "zinc blende"}, "changes": {"from": "ZnO, stress-free", "the layered hexagonal (held flat) phase's energy over the wurtzite phase's, in meV per formula unit": {"r²SCAN+rVV10": 50.1, "r²SCAN": 46.2, "PBEsol": 45.0, "LDA": 26.7, "HSE06": 46.9, "methods_agree_on_the_sign": "yes"}, "the rock salt phase's energy over the wurtzite phase's, in meV per formula unit": {"r²SCAN+rVV10": -14.3, "r²SCAN": -29.5, "PBEsol": -32.5, "LDA": -29.5, "HSE06": -42.3, "methods_agree_on_the_sign": "yes"}, "the zinc blende phase's energy over the wurtzite phase's, in meV per formula unit": {"r²SCAN+rVV10": -34.4, "r²SCAN": -30.7, "PBEsol": -32.1, "LDA": -38.4, "HSE06": -28.9, "methods_agree_on_the_sign": "yes"}, "the wurtzite phase's gap, in eV": {"r²SCAN+rVV10": 0.17, "r²SCAN": 0.17, "PBEsol": 0.22, "LDA": 0.2, "HSE06": 0.11, "methods_agree_on_the_sign": "yes"}, "the wurtzite phase's last filled and first empty levels, in eV": {"HSE06": [0.26, 0.37]}}, "phases": {"wurtzite": {"search": "PET-MAD relaxed 51 starts, of which 51 kept this phase, and r²SCAN+rVV10 refined 2.", "r²SCAN+rVV10": {"a_A": 3.19, "c_A": 5.088, "c_over_a": 1.595, "mean_u": 0.3757, "least_and_most_buckling_of_a_column_A": [0.53, 0.89], "volume_per_cation_site_A3": 22.42, "by_element": {"Zn": {"coordination": 3.8, "bond_A": 1.956, "bader_charge_e": 1.29}, "Li": {"coordination": 3.9, "bond_A": 1.939, "bader_charge_e": 0.89}, "B": {"coordination": 3.2, "bond_A": 1.42, "bader_charge_e": 2.41}, "O": {"coordination": 3.2, "bond_A": 1.808, "bader_charge_e": -1.35}}}, "r²SCAN": {"a_A": 3.203, "c_A": 5.105}, "PBEsol": {"a_A": 3.197, "c_A": 5.107}, "LDA": {"a_A": 3.152, "c_A": 5.047}, "gap_eV": {"r²SCAN+rVV10": 1.38, "r²SCAN": 1.43, "PBEsol": 0.94, "LDA": 1.01, "HSE06": 2.68}}, "layered hexagonal (held flat)": {"r²SCAN+rVV10": {"a_A": 3.345, "c_A": 4.496, "c_over_a": 1.344, "mean_u": 0.5, "least_and_most_buckling_of_a_column_A": [0.0, 0.0], "volume_per_cation_site_A3": 21.78, "by_element": {"Zn": {"coordination": 4.1, "bond_A": 1.999, "bader_charge_e": 1.31}, "Li": {"coordination": 3.8, "bond_A": 1.962, "bader_charge_e": 0.89}, "B": {"coordination": 2.7, "bond_A": 1.371, "bader_charge_e": 2.39}, "O": {"coordination": 3.5, "bond_A": 1.858, "bader_charge_e": -1.36}}}, "r²SCAN": {"a_A": 3.351, "c_A": 4.533}, "PBEsol": {"a_A": 3.347, "c_A": 4.525}, "LDA": {"a_A": 3.319, "c_A": 4.417}, "gap_eV": {"r²SCAN+rVV10": 1.3, "r²SCAN": 1.35, "PBEsol": 0.86, "LDA": 1.08, "HSE06": 2.52}, "last_filled_and_first_empty_levels'_shifts_from_the_wurtzite_phase_eV": {"HSE06": [0.12, -0.04]}}, "rock salt": {"search": "PET-MAD relaxed 59 starts, of which 59 kept this phase, and r²SCAN+rVV10 refined 3.", "r²SCAN+rVV10": {"a_A": 4.25, "volume_per_cation_site_A3": 19.19, "by_element": {"Zn": {"coordination": 5.5, "bond_A": 2.103, "bader_charge_e": 1.33}, "B": {"coordination": 3.0, "bond_A": 1.393, "bader_charge_e": 2.41}, "Li": {"coordination": 5.1, "bond_A": 2.091, "bader_charge_e": 0.9}, "O": {"coordination": 4.3, "bond_A": 1.914, "bader_charge_e": -1.39}}}, "r²SCAN": {"a_A": 4.268}, "PBEsol": {"a_A": 4.266}, "LDA": {"a_A": 4.209}, "gap_eV": {"r²SCAN+rVV10": 1.86, "r²SCAN": 1.86, "PBEsol": 1.23, "LDA": 1.42, "HSE06": 3.07}, "last_filled_and_first_empty_levels'_shifts_from_the_wurtzite_phase_eV": {"HSE06": [-0.15, 0.24]}}, "zinc blende": {"search": "PET-MAD relaxed 51 starts, of which 51 kept this phase, and r²SCAN+rVV10 refined 2.", "r²SCAN+rVV10": {"a_A": 4.451, "volume_per_cation_site_A3": 22.04, "by_element": {"Zn": {"coordination": 3.9, "bond_A": 1.96, "bader_charge_e": 1.28}, "B": {"coordination": 3.5, "bond_A": 1.451, "bader_charge_e": 2.42}, "Li": {"coordination": 3.7, "bond_A": 1.934, "bader_charge_e": 0.89}, "O": {"coordination": 3.1, "bond_A": 1.807, "bader_charge_e": -1.34}}}, "r²SCAN": {"a_A": 4.465}, "PBEsol": {"a_A": 4.46}, "LDA": {"a_A": 4.403}, "gap_eV": {"r²SCAN+rVV10": 1.53, "r²SCAN": 1.56, "PBEsol": 1.05, "LDA": 1.15, "HSE06": 2.83}, "last_filled_and_first_empty_levels'_shifts_from_the_wurtzite_phase_eV": {"HSE06": [-0.21, -0.06]}}}, "r²SCAN+rVV10_structure_of_the_wurtzite_phase": {"cell_A": [[9.57, 0.0, 0.0], [0.0, 11.05, 0.0], [0.0, 0.0, 10.176]], "fractional_positions": {"Zn": "0.9964 0.9981 0.9958; 0.1719 0.2531 0.0007; 0.0144 0.1603 0.2484; 0.1868 0.4259 0.2561; 0.0033 0.9947 0.5021; 0.1728 0.2357 0.5067; 0.0001 0.1658 0.7557; 0.1727 0.4213 0.7497; 0.9959 0.4965 0.0007; 0.1719 0.7494 0.9923; 0.0022 0.6589 0.2473; 0.1726 0.9133 0.2494; 0.0099 0.5020 0.5063; 0.1707 0.7490 0.4931; 0.0010 0.6701 0.7567; 0.1717 0.9114 0.7413; 0.3384 0.0000 0.9878; 0.5024 0.2584 0.9969; 0.3436 0.1704 0.2496; 0.4897 0.4449 0.2491; 0.5002 0.2432 0.5109; 0.3402 0.1637 0.7472; 0.3344 0.5145 0.9943; 0.4817 0.7518 0.9977; 0.4917 0.9155 0.2388; 0.4764 0.7589 0.4760; 0.4957 0.9087 0.7410; 0.8317 0.2557 0.0042; 0.6613 0.1731 0.2435; 0.6598 0.0028 0.4971; 0.8362 0.2484 0.5020; 0.6639 0.1666 0.7605; 0.8245 0.4189 0.7503; 0.6615 0.5079 0.0073; 0.8188 0.7523 0.0015; 0.8198 0.9207 0.2488; 0.6182 0.5245 0.5099; 0.8346 0.7520 0.5023; 0.6539 0.6694 0.7499; 0.8268 0.9172 0.7567", "Li": "0.3340 0.0004 0.4957; 0.5003 0.4198 0.7536; 0.3329 0.6654 0.7280; 0.6617 0.0011 0.9978", "B": "0.3220 0.6786 0.2448; 0.3270 0.4584 0.5161; 0.8941 0.3904 0.2705; 0.7085 0.6409 0.2678", "O": "0.9961 0.9940 0.1915; 0.1725 0.2619 0.1960; 0.0032 0.1658 0.4392; 0.2004 0.4264 0.4528; 0.9969 0.9996 0.6944; 0.1666 0.2524 0.6954; 0.9999 0.1715 0.9508; 0.1673 0.4225 0.9429; 0.9829 0.4749 0.2062; 0.1801 0.7317 0.1939; 0.9970 0.6627 0.4358; 0.1672 0.9159 0.4369; 0.9982 0.4993 0.6937; 0.1631 0.7445 0.6816; 0.9924 0.6667 0.9567; 0.1645 0.9165 0.9383; 0.3268 0.0082 0.1810; 0.5030 0.2767 0.1962; 0.3387 0.1692 0.4383; 0.4539 0.4354 0.4475; 0.3331 0.0004 0.6851; 0.5034 0.2574 0.6965; 0.3362 0.1716 0.9414; 0.4976 0.4262 0.9470; 0.3236 0.5432 0.1941; 0.4373 0.7451 0.1886; 0.3240 0.6757 0.3877; 0.4994 0.9221 0.4280; 0.3294 0.4913 0.6442; 0.4986 0.7438 0.6615; 0.3265 0.6683 0.9139; 0.5021 0.9142 0.9337; 0.6600 0.0062 0.1878; 0.8497 0.2856 0.2063; 0.6684 0.1757 0.4352; 0.8696 0.4061 0.4029; 0.6650 0.0027 0.6882; 0.8340 0.2518 0.6914; 0.6693 0.1704 0.9527; 0.8256 0.4228 0.9440; 0.6595 0.5397 0.2058; 0.8042 0.7211 0.2076; 0.6770 0.6595 0.4012; 0.8307 0.9160 0.4388; 0.6635 0.5019 0.6833; 0.8292 0.7474 0.6916; 0.6548 0.6708 0.9407; 0.8284 0.9156 0.9481"}}, "run_times": ["one phase's search with PET-MAD, and its r²SCAN+rVV10 relaxations in our DFT code, 6 runs (96 atoms): 103 to 444 s each on 8 vCPUs (AMD EPYC, AMD EPYC 9755, Intel Xeon).", "one route's r²SCAN+rVV10 relaxations and elastic bands in our DFT code, with starts and steps from PET-MAD (96 atoms): 732 s on 8 vCPUs (AMD EPYC 9755).", "r²SCAN+rVV10 single points in our DFT code, with a search for lower electronic states and Bader charges (96 atoms): 568 s on 8 vCPUs (AMD EPYC 9755).", "the phases, bands and saddle relaxed again in r²SCAN, in our DFT code, with steps from PET-MAD (96 atoms): 585 s on 8 vCPUs (AMD EPYC 9755).", "r²SCAN single points in our DFT code, with a search for lower electronic states (96 atoms): 161 s on 8 vCPUs (AMD EPYC 9755).", "the phases, bands and saddle relaxed again in PBEsol, in our DFT code, with steps from PET-MAD (96 atoms): 957 s on 8 vCPUs (AMD EPYC 9755).", "PBEsol single points in our DFT code, with a search for lower electronic states (96 atoms): 86 s on 8 vCPUs (AMD EPYC 9755).", "the phases, bands and saddle relaxed again in LDA, in our DFT code, with steps from PET-MAD (96 atoms): 654 s on 8 vCPUs (AMD EPYC 9755).", "LDA single points in our DFT code, with a search for lower electronic states (96 atoms): 84 s on 8 vCPUs (AMD EPYC 9755).", "HSE06 single points in our DFT code, with a search for lower electronic states (96 atoms): 40 s on one H100."]}